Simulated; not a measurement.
{"formula": "LaAuSb2", "space_group": "P4/nmm", "property": "sound speeds, the Debye temperature, and rough estimates of the thermal conductivity", "method": {"name": "Christoffel's equation for sound, starting from the crystal as relaxed in PBE+D3", "program": "dft", "run_in": "PBE+D3", "by_quantity": ["Debye temperature, longitudinal speed of sound, transverse speed of sound: PBE+D3, from the elastic constants"], "in_general": "The elastic constants, from strained cells in the ground state's own method, give the speeds and the Debye temperature. Cahill's model gives the conductivity of a glass, and Slack's formula a rough one for the crystal, with no scattering calculated and the anharmonicity guessed from Poisson's ratio. In our test on 51 measured crystals, with r²SCAN's elastic constants, Slack's was typically off by a factor of 2.6, either way. The ground state's own program gives the stresses. Our own scripts fit the elastic constants to them, and apply the published formulas."}, "structure": {"origin_choice": 2, "cell": {"a": 4.436, "c": 10.306}, "sites": [["La", "2c", 0.25, 0.25, 0.2529], ["Au", "2a", 0.75, 0.25, 0], ["Sb", "2b", 0.75, 0.25, 0.5], ["Sb", "2c", 0.25, 0.25, 0.8237]], "relaxed_in": "PBE+D3", "starting_structure": "a measured one from the Crystallography Open Database"}, "values": {"longitudinal_sound_speed_of_a_polycrystal_in_km/s": 3.53, "shear_sound_speed_of_a_polycrystal_in_km/s": 1.87, "Debye_mean_of_the_sound_speeds_in_km/s": 2.07, "highest_sound_speed_in_any_direction_in_km/s": 3.77, "lowest_sound_speed_in_any_direction_in_km/s": 1.56, "acoustic_impedance_of_a_polycrystal_in_MRayl": 33.5, "Debye_temperature_from_the_elastic_constants_in_K": 210, "least_lattice_thermal_conductivity_at_300_K_by_Cahill's_model_in_W/(m_K)": 0.45, "lattice_thermal_conductivity_at_300_K_by_Slack's_formula_in_W/(m_K)": null}, "notes_on_the_results": {"notes": ["Sound, from the elastic constants by the DFT code's PBE+D3: in a polycrystal 3.53 km/s lengthwise and 1.87 in shear, from a bulk modulus of 74.1 GPa, a shear modulus of 33.1 GPa and a density of 9.49 g/cm³. Its acoustic impedance is 33.5 MRayl.", "The three waves' speeds in km/s are 3.57, 2.23 and 1.93 along a; 3.08, 1.93 and 1.93 along c. Over all directions they range from 1.56 to 3.77.", "Debye temperature: 210 K, from a mean speed of 2.07 km/s, which is over the single crystal's directions and weights the slowest waves most.", "Cahill's model gives 0.45 W/(m K) at 300 K for the conductivity that its lattice would have as a glass, which is roughly the least that it could have.", "In PBE+D3 it is a metal, whose electrons carry and scatter heat, so Slack's estimate is left out."]}, "run_times": {"this_calculation": ["PBE+D3 relaxation in a fixed cell for the elastic constants, 4 runs (8 atoms, 1,575 k-points): from 39 s (4 steps) to 2.5 min (5 steps) on 16 vCPUs (AMD EPYC), summing to 5.2 min."]}}